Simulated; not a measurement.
{"formula": "La3Se4", "space_group": "I-43d", "property": "sound speeds, the Debye temperature, and rough estimates of the thermal conductivity", "method": {"name": "Christoffel's equation for sound, starting from the crystal as relaxed in optB86b-vdW", "program": "VASP 6.6.1", "run_in": "optB86b-vdW", "by_quantity": ["Debye temperature, longitudinal speed of sound, transverse speed of sound: optB86b-vdW, from the elastic constants"], "in_general": "The elastic constants, from strained cells in the ground state's own method, give the speeds and the Debye temperature. Cahill's model gives the conductivity of a glass, and Slack's formula a rough one for the crystal, with no scattering calculated and the anharmonicity guessed from Poisson's ratio. In our test on 51 measured crystals, with r²SCAN's elastic constants, Slack's was typically off by a factor of 2.6, either way. The ground state's own program gives the stresses. Our own scripts fit the elastic constants to them, and apply the published formulas."}, "structure": {"cell": {"a": 9.03}, "sites": [["La", "12a", 0.375, 0, 0.25], ["Se", "16c", 0.0759, 0.0759, 0.0759]], "relaxed_in": "optB86b-vdW", "starting_structure": "a measured one from the Crystallography Open Database"}, "values": {"longitudinal_sound_speed_of_a_polycrystal_in_km/s": 4.11, "shear_sound_speed_of_a_polycrystal_in_km/s": 2.15, "Debye_mean_of_the_sound_speeds_in_km/s": 2.41, "highest_sound_speed_in_any_direction_in_km/s": 4.19, "lowest_sound_speed_in_any_direction_in_km/s": 2.08, "acoustic_impedance_of_a_polycrystal_in_MRayl": 27.2, "Debye_temperature_from_the_elastic_constants_in_K": 241, "least_lattice_thermal_conductivity_at_300_K_by_Cahill's_model_in_W/(m_K)": 0.5, "lattice_thermal_conductivity_at_300_K_by_Slack's_formula_in_W/(m_K)": null}, "notes_on_the_results": {"notes": ["Sound, from the elastic constants by VASP's optB86b-vdW: in a polycrystal 4.11 km/s lengthwise and 2.15 in shear, from a bulk modulus of 70.8 GPa, a shear modulus of 30.6 GPa and a density of 6.61 g/cm³. Its acoustic impedance is 27.2 MRayl.", "The three waves' speeds in km/s are 4.19, 2.08 and 2.08 along a. Over all directions they range from 2.08 to 4.19.", "Debye temperature: 241 K, from a mean speed of 2.41 km/s, which is over the single crystal's directions and weights the slowest waves most.", "Cahill's model gives 0.50 W/(m K) at 300 K for the conductivity that its lattice would have as a glass, which is roughly the least that it could have.", "In optB86b-vdW it is a metal, whose electrons carry and scatter heat, so Slack's estimate is left out."]}, "run_times": {"this_calculation": ["The learned potential PET-OMat, finite-difference Hessian to precondition DFT's relaxation, 2 runs (14 atoms): 8 to 9 s each on 4 vCPUs (Intel Xeon).", "VASP, optB86b-vdW relaxation in a fixed cell for the elastic constants, 2 runs (14 atoms, 8×8×8 k-mesh, 4 steps): 23 to 33 min each on 16 vCPUs.", "Together these used 15 vCPU-hours."]}}